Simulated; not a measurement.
{"formula": "YbS", "space_group": "Fm-3m", "property": "the optical frequencies, with the atoms that move in each", "method": {"name": "lattice dynamics at Γ, starting from the crystal as relaxed in BEEF-vdW", "program": "VASP 6.6.1", "run_in": "BEEF-vdW", "as_run": ["VASP calculated the vibrations at Γ from displacements in BEEF-vdW, for the relaxed crystal."], "in_general": "The harmonic frequencies at the zone centre of the primitive cell are calculated in the ground state's own method and magnetic order, for a metal or an insulator. They leave out the longitudinal shift, anharmonicity and the rest of the zone, so they can't show that a crystal is stable. Against 15 or more crystals' measurements, r²SCAN's and HSE06's highest frequency was typically 2 or 3% off, more if soft. Our DFT code gives the force constants, or VASP the forces on displaced atoms, from which our own scripts take them. The scripts impose the crystal's symmetry and the acoustic sum rule, and find the modes."}, "notes": ["VASP calculated the vibrations at Γ from displacements in BEEF-vdW, for the relaxed crystal."], "structure": {"cell": {"a": 5.668}, "sites": [["Yb", "4a", 0, 0, 0], ["S", "4b", 0.5, 0.5, 0.5]], "relaxed_in": "BEEF-vdW", "starting_structure": "a measured one from the Crystallography Open Database"}, "values": {"lowest_optical_vibration_at_Γ_in_cm⁻¹": 194, "highest_vibration_at_Γ_without_the_longitudinal_shift_in_cm⁻¹": 194}, "notes_on_the_results": {"notes": ["Optical vibrations at Γ in cm⁻¹: 194 (×3). Its kinetic energy is 84% S and 16% Yb.", "Each element's frequency in cm⁻¹, if one of its atoms moved in every primitive cell, all in step, with the other atoms held, as a root mean square over sites and directions: Yb 77 and S 178. The root mean square of all the frequencies at Γ, with the three acoustic ones as zero, is 137 cm⁻¹."]}, "run_times": {"this_calculation": ["VASP, BEEF-vdW forces in one displaced cell for Γ phonons, 2 runs (2 atoms, 16×16×16 k-mesh): 2.9 to 7.9 min each on 16 vCPUs."]}}